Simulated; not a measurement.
{"formula": "RbLaSiS4", "space_group": "Pnma", "property": "vacancy", "of": {"defect": "Rb vacancy", "charge": 0}, "method": {"name": "r²SCAN+rVV10 supercell, relaxed in a fixed cell", "program": "dft", "known_error": "In 25 pure metals the vacancy's energy was 0.3 eV from the measured one on average and up to 1.1 eV off, and five vacancies other than O's in compounds with a gap were 0.2 to 1.1 eV too low; no alloy or metallic compound was checked, and of magnetic compounds only two oxides, whose O vacancies were 0.3 and 0.9 eV too high."}, "notes": ["It is in a supercell of 112 atoms that repeats every 13.2 Å.", "In the compound the chemical potential of Rb is at most its element's, and wherever it is lower, the vacancy costs less by as much.", "This functional tends to spread holes that may really be localised, with a distortion and a deep level, and no starting structure was made to localise a single one.", "Only the neutral defect was calculated, though in a crystal with a gap a charged one may cost less.", "The remaining notes are on the crystal's structure and ground state.", "The gap in r²SCAN+rVV10 is typically 20 to 30% too narrow, by our tests."], "caution": "Some of these results are doubtful; see the notes after them.", "values": {"formation_energy_with_its_atom_put_in_its_element_eV": 4.57, "the_same_with_no_atom_moved_eV": 4.67, "element_as": "bcc Rb (space group Im-3m)", "change_of_net_moment_muB": null}, "structure": {"cell": {"a": 17.106, "b": 6.624, "c": 6.523}, "sites": [["Rb", "4c", 0.216, 0.25, 0.0245], ["La", "4c", 0.4753, 0.25, 0.2117], ["Si", "4c", 0.4081, 0.25, 0.7154], ["S", "4c", 0.0292, 0.25, 0.8644], ["S", "4c", 0.3345, 0.25, 0.4583], ["S", "8d", 0.1112, 0.0021, 0.4097]], "relaxed_in": "r²SCAN+rVV10", "starting_structure": "a calculated one from the Materials Project"}, "ground_state": {"method": "r²SCAN+rVV10", "program": "dft", "energy_above_hull_meV_per_atom": 0, "magnetic_order": "none"}, "notes_on_the_results": {"notes": ["Relaxing moves the nearest atoms: 8 S by 0.02 Å outwards on average; 1 Si by 0.01 Å inwards.", "It has no moment in this cell, where both spins share an odd number of electrons equally, though a lone vacancy would have at least one unpaired. The crystal's gap in r²SCAN+rVV10 is 3.12 eV, and the vacancy leaves 1.0 holes in the valence band or near it. Electrons or holes crowd the band of so small a cell, and an estimate of that, 0.03 eV, has been taken off the energy.", "A learned potential (PET-OMat) gave DFT its first guess. It finds the crystal itself ready to distort, which may be its own error, so it didn't look for other minima, and one may be lower."]}, "run_times": {"this_property": ["The learned potential PET-OMat, relaxations of a supercell with a vacancy (111 atoms, 1 defect position): 55 s on 16 vCPUs (Intel Xeon).", "r²SCAN+rVV10 relaxation in a fixed cell, 2 runs (4 k-points): 50 s (112 atoms, 6 steps) and 56 s (111 atoms, 5 steps) on 16 vCPUs (AMD EPYC).", "r²SCAN+rVV10 single point, 4 runs (111 atoms): from 39 s (4 k-points) to 74 s (4 k-points, spin-polarised) on 16 vCPUs (AMD EPYC), summing to 4.0 min.", "r²SCAN+rVV10 single point, 2 runs (28 atoms): 11 s (16 k-points) and 15 s (24 k-points) on 4 vCPUs (AMD EPYC).", "Together these used 1.8 vCPU-hours.", "Its runs, timed or not, include those on the perfect crystal, but not any shared ones behind its element's energy."]}}